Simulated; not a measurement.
{"formula": "KNaV4O9·2H2O", "space_group": "C2/c", "property": "altermagnetism and spin splitting", "method": {"name": "r²SCAN+U (U = 1 eV on V)", "program": "dft", "known_error": "Its classing of a given order agreed with a second analysis for all 137 antiferromagnets in our tests, so it is as sure as the calculated order and structure."}, "notes": ["These values belong to the calculated collinear order, which may well not be the real one, and another order would have others.", "In the calculated order, spins are opposed in all of the V1–V1 pairs at 2.98 Å and in all of the V2–V2 pairs at 2.99 Å. An element's sites are numbered as they come in the structure. The real crystal's pattern can be another.", "The remaining notes are on the crystal's structure and ground state.", "r²SCAN+U can choose the wrong magnetic order, or give one to a crystal that really has none.", "A U can give moments to a compound with one d electron that really has none, as it does the metal SrVO₃, and VO₂, whose ions really pair."], "structure": {"cell": {"a": 8.266, "b": 15.51, "c": 8.346, "beta": 90.37}, "sites": [["K", "4e", 0, 0.0117, 0.25], ["Na", "4e", 0, 0.3475, 0.25], ["V", "8f", 0.0976, 0.7965, 0.0378], ["V", "8f", 0.2069, 0.2916, 0.844], ["O", "4e", 0, 0.7572, 0.25], ["O", "8f", 0.0966, 0.1, 0.5214], ["O", "8f", 0.1052, 0.2515, 0.039], ["O", "8f", 0.1724, 0.4523, 0.1522], ["O", "8f", 0.2075, 0.3962, 0.8345], ["O", "8f", 0.2095, 0.2541, 0.3549], ["H", "8f", 0.1638, 0.4886, 0.6895], ["H", "8f", 0.1856, 0.4536, 0.0367]], "relaxed_in": "r²SCAN+U (U = 1 eV on V)", "starting_structure": "a measured one from the Crystallography Open Database"}, "values": {"is_altermagnet": false, "largest_spin_moment_within_a_sphere_μB": 0.7, "best_other_order_less_best_altermagnet_meV_per_magnetic_atom": -0.8}, "ground_state": {"method": "r²SCAN+U", "program": "dft", "energy_above_hull_meV_per_atom": 13, "magnetic_order": "antiferromagnetic"}, "notes_on_the_results": {"notes": ["It isn't an altermagnet, since an inversion takes one spin's atoms to the other's, which makes the two spins' bands the same at every k-point. Of the orders that were searched, the best altermagnet lies 0.8 meV per V higher. That compares the best order of each sort on the structure and k-points of the search's rougher runs, and so leaves out what each gains by relaxing."]}}